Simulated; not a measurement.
{"material": "P6₃/mmc Co(0001) on I4/mcm Cr₅B₃(101)", "family": "joints between two conductors", "design": {"substrate": "Cr5B3", "film": "Co", "fit": 1}, "method": "One abrupt interface between two stoichiometric slabs in vacuum, at 0 K, with the film strained to the substrate. Indices are on the axes of each space group's standard setting. Each crystal was relaxed beforehand in r²SCAN+rVV10 in VASP. The learned potential PET-MAD ranked its faces and endings, and with D3 chose the arrangement, and but for magnetic metals and some other magnets set the film's thinning and inner displacements and each slab's far face, which DFT holds as they are. r²SCAN+rVV10 in our DFT code (PAW, 480 eV, dipole correction) relaxed up to 6 Å on each side of the interface, and the same atoms of each slab alone, for up to three pairs of endings. The values are those of the pair with the highest work of separation less the cost of its two cuts, which is the potential's less what the bare slabs gain in DFT.", "check_against_measurements": {"summary": "The works were compared with published values for 30 pairs. The 6 pairs of solid elements, whose values rest on estimated surface energies, were 0.27 J/m² off (root mean square), but the 24 of a metal on a carbide, nitride or boride, mostly measured as liquid drops and then raised by 28% (the median by which the solid metals' calculated surface energies exceed their liquids' measured surface tensions), were 1.3 J/m² too high on average, and their differences hardly beat predicting none (1.15 against 1.26 J/m²). The work functions of 41 faces, nearly all of elements, were 0.31 eV off, and 0.11 eV too low on average. Works between other compounds, and the distance, are unchecked. About a fifth of the library was added after this comparison: most of its magnets, ordered alloys and semimetals, every crystal of over 24 atoms, and those with Pr, Nd or a noble gas.", "properties": {"work of separation": {"bar": "missed, with an error in a change of 1.18 J/m², against a bar of 0.45 and 1.44 for predicting no change", "least_change_taken_as_resolved": "1.45 J/m²"}, "contact potential": {"bar": "missed, with an error in a change of 0.41 eV, against a bar of 0.30 and 0.82 for predicting no change", "least_change_taken_as_resolved": "0.45 eV"}}}, "warnings": ["Nothing tests how far the two crystals would react in time, or whether this interface could be grown. Other faces, endings or oxygen contents can give very different values."], "caution": "Some of these results are doubtful; see the notes after them.", "substrate": {"formula": "Cr5B3", "space_group": "I4/mcm", "lattice_lengths_A": [5.404, 5.404, 9.836], "face": "(101)", "cells_in_the_ending": 1, "outer_planes_before_relaxing": "B, Cr₃ at 0.6 Å, B at 1.1 Å, Cr at 1.4 Å", "on_the_relaxed_bare_face": "each element's outermost atom lies at a depth of 0.0 Å for B and 0.5 Å for Cr", "bare_work_function_eV": 4.87}, "film": {"formula": "Co", "space_group": "P6_3/mmc", "lattice_lengths_A": [2.466, 2.466, 4.003], "face": "(0001)", "cells_in_the_ending": 1, "outer_planes_before_relaxing": "Co, Co at 2.0 Å", "note": "The lattice lengths are the unstrained crystal's, and the bare levels the strained film's.", "bare_work_function_eV": 5.22}, "fit": "12 cells of Co(0001) on 2 of Cr₅B₃(101), with [5-4-10] along [11-1], in 60.7 Å² and 152 atoms; the film is strained by +0.8% and −4.8% in the plane and +2.2% along its normal", "values": {"work_of_separation_J_per_m2": 5.49, "shortest_distance_across_A": 2.01, "contact_potential_eV": 0.35}, "standard_errors": {}, "definitions": {"work_of_separation_J_per_m2": "The energy to part the interface into two relaxed slabs, with the film still strained.", "shortest_distance_across_A": "The shortest distance between an atom of the substrate and one of the film.", "contact_potential_eV": "The film's work function less the substrate's, on the bare faces that join."}, "search": ["the learned potential PET-MAD, with D3's dispersion, relaxed 48 placings of 3 pairs of endings, and has a work of separation of 5.55 J/m² for this one", "Cr₅B₃ ends, before relaxing and in one cell of its face, in B, Cr₃ at 0.6 Å, B at 1.1 Å, Cr at 1.4 Å", "Co ends, before relaxing and in one cell of its face, in Co, Co at 2.0 Å", "the potential has no spin, and was given Ni in place of Co", "in the search, ferromagnetic Co kept its bulk's structure throughout"], "other_endings": ["in the same DFT with Cr₅B₃ ending in B, Cr at 0.3 Å, B at 0.6 Å, Cr₃ at 1.2 Å, which ranks 0.44 J/m² behind: contact potential +0.36 eV and work of separation 5.04 J/m², with a bare work function of 4.86 eV for Cr₅B₃ and Co–B nearest across (its joined cell's furthest atom, of Co, moved 0.56 Å)", "1 more pair of endings gave no result in DFT"], "bonding": "shortest distance across 2.01 Å (Co–B, the film's atom first); contacts within 1.17 times their covalent radii and 0.7 Å of both atoms' shortest: Co–B 13.2 per nm² at 2.01–2.33 Å, Co–Cr 34.6 per nm² at 2.34–3.03 Å", "structure": {"cell_A": [[-2.702, 5.611, 0.0], [-8.107, -5.611, 0.0], [0.0, 0.0, 36.0]], "symbols": "Cr B Cr B Cr Cr Cr B Cr B Cr B Cr Cr Cr B Cr B Cr B Cr Cr Cr B Cr B Cr B Cr Cr Cr B Cr B Cr B Cr Cr Cr B Cr B Cr B Cr Cr Cr B Cr B Cr B Cr Cr Cr B Cr B Cr B Cr Cr Cr B Cr B Cr B Cr Cr Cr B Cr B Cr B Cr Cr Cr B Co Co Co Co Co Co Co Co Co Co Co Co Co Co Co Co Co Co Co Co Co Co Co Co Co Co Co Co Co Co Co Co Co Co Co Co Co Co Co Co Co Co Co Co Co Co Co Co Co Co Co Co Co Co Co Co Co Co Co Co Co Co Co Co Co Co Co Co Co Co Co Co", "substrate_atoms": 80, "positions_from_the_learned_potential_A": [[-4.4, 1.42, 6.57], [-2.7, 2.55, 6.91], [-7.05, -1.73, 7.16], [-0.6, 0.14, 7.29], [-9.91, -1.29, 7.78], [-2.7, 0.49, 7.75], [-9.01, -3.46, 8.02], [-4.75, 0.72, 8.45], [-3.67, 2.61, 8.83], [-8.13, -1.69, 9.06], [-6.32, -0.38, 9.39], [-2.07, 1.41, 9.68], [-3.63, 0.01, 10.11], [-8.12, -3.89, 10.26], [-1.78, 3.43, 10.37], [-3.34, 2.02, 10.82], [-7.18, -1.77, 11.12], [-2.7, 5.17, 11.42], [-1.78, 0.89, 11.75], [-8.74, -2.91, 12.05], [-4.48, 1.3, 12.49], [-2.7, 3.01, 12.61], [-9.03, -0.9, 12.72], [-7.47, -2.3, 13.17], [-6.32, -0.5, 13.48], [-2.7, 0.83, 13.81], [-9.04, -3.43, 14.09], [-2.06, 3.99, 14.42], [-3.61, 2.58, 14.84], [-8.11, -1.32, 14.98], [-4.46, 0.37, 15.11], [-6.02, -1.03, 15.55], [-1.8, 0.78, 15.87], [-8.16, -3.45, 16.08], [-1.81, 3.51, 16.49], [-8.77, -0.35, 16.86], [-7.18, -1.75, 17.17], [-5.39, 0.12, 17.28], [-3.52, 1.72, 17.27], [-9.08, -3.57, 17.65], [-7.11, -4.19, 6.57], [-5.4, -3.06, 6.91], [-4.35, 3.88, 7.16], [-6.01, 0.14, 7.29], [-4.51, -1.29, 7.78], [-8.1, 0.49, 7.75], [-6.3, 2.15, 8.02], [-7.45, -4.89, 8.45], [-6.37, -3.0, 8.83], [-2.73, -1.69, 9.06], [-0.92, -0.38, 9.39], [-7.48, 1.41, 9.68], [-9.03, 0.01, 10.11], [-5.41, 1.72, 10.26], [-4.48, -2.18, 10.37], [-6.04, -3.59, 10.82], [-4.48, 3.84, 11.12], [-5.4, -0.44, 11.42], [-7.18, 0.89, 11.75], [-6.04, 2.7, 12.05], [-7.18, -4.31, 12.49], [-5.4, -2.6, 12.61], [-3.63, -0.9, 12.74], [-4.77, 3.32, 13.18], [-0.93, -0.49, 13.47], [-8.1, 0.84, 13.78], [-6.33, 2.17, 14.11], [-4.76, -1.64, 14.44], [-6.33, -3.03, 14.84], [-2.71, -1.34, 15.04], [-9.88, 0.38, 15.06], [-3.34, 4.62, 15.51], [-7.18, 0.77, 15.79], [-5.37, 2.16, 16.12], [-4.49, -2.18, 16.53], [-3.35, -0.39, 16.98], [-4.41, 3.88, 17.16], [-8.12, -5.51, 17.26], [-6.37, -3.92, 17.2], [-7.42, 0.41, 17.81], [-7.89, -0.81, 29.43], [-8.5, -2.06, 27.39], [-7.89, -0.81, 25.34], [-8.5, -2.06, 23.3], [-7.89, -0.81, 21.25], [-8.5, -2.06, 19.21], [-1.82, 3.4, 29.43], [-2.42, 2.15, 27.39], [-1.82, 3.4, 25.34], [-2.42, 2.15, 23.3], [-1.82, 3.4, 21.25], [-2.42, 2.15, 19.21], [-10.15, 0.13, 29.43], [-2.64, 4.49, 27.39], [-10.15, 0.13, 25.34], [-2.64, 4.49, 23.3], [-10.15, 0.13, 21.25], [-2.64, 4.49, 19.21], [-7.67, -3.15, 29.43], [-8.27, -4.39, 27.39], [-7.67, -3.15, 25.34], [-8.27, -4.39, 23.3], [-7.67, -3.15, 21.25], [-8.27, -4.39, 19.21], [-3.84, 2.0, 29.43], [-4.44, 0.75, 27.39], [-3.84, 2.0, 25.34], [-4.44, 0.75, 23.3], [-3.84, 2.0, 21.25], [-4.44, 0.75, 19.21], [-4.07, 4.34, 29.43], [-4.67, 3.09, 27.39], [-4.07, 4.34, 25.34], [-4.67, 3.09, 23.3], [-4.07, 4.34, 21.25], [-4.67, 3.09, 19.21], [-1.59, 1.06, 29.43], [-2.19, -0.18, 27.39], [-1.59, 1.06, 25.34], [-2.19, -0.18, 23.3], [-1.59, 1.06, 21.25], [-2.19, -0.18, 19.21], [-5.87, 0.59, 29.43], [-6.47, -0.65, 27.39], [-5.87, 0.59, 25.34], [-6.47, -0.65, 23.3], [-5.87, 0.59, 21.25], [-6.47, -0.65, 19.21], [-6.09, 2.93, 29.43], [-6.69, 1.69, 27.39], [-6.09, 2.93, 25.34], [-6.69, 1.69, 23.3], [-6.09, 2.93, 21.25], [-6.69, 1.69, 19.21], [-3.62, -0.34, 29.43], [-4.22, -1.59, 27.39], [-3.62, -0.34, 25.34], [-4.22, -1.59, 23.3], [-3.62, -0.34, 21.25], [-4.22, -1.59, 19.21], [-8.12, 1.53, 29.43], [-8.72, 0.28, 27.39], [-8.12, 1.53, 25.34], [-8.72, 0.28, 23.3], [-8.12, 1.53, 21.25], [-8.72, 0.28, 19.21], [-5.64, -1.74, 29.43], [-6.24, -2.99, 27.39], [-5.64, -1.74, 25.34], [-6.24, -2.99, 23.3], [-5.64, -1.74, 21.25], [-6.24, -2.99, 19.21]], "relaxed_positions_A": [[-4.4, 1.42, 6.57], [-2.7, 2.55, 6.91], [-7.05, -1.73, 7.16], [-0.6, 0.14, 7.29], [-9.91, -1.29, 7.78], [-2.7, 0.49, 7.75], [-9.01, -3.46, 8.02], [-4.75, 0.72, 8.45], [-3.67, 2.61, 8.83], [-8.13, -1.69, 9.06], [-6.32, -0.38, 9.39], [-2.07, 1.41, 9.68], [-3.63, 0.01, 10.11], [-8.12, -3.89, 10.26], [-1.78, 3.43, 10.37], [-3.34, 2.02, 10.82], [-7.18, -1.77, 11.12], [-2.7, 5.17, 11.42], [-1.78, 0.89, 11.75], [-8.74, -2.91, 12.05], [-4.48, 1.3, 12.49], [-2.7, 3.01, 12.61], [-9.03, -0.9, 12.73], [-7.48, -2.3, 13.17], [-6.32, -0.51, 13.48], [-2.69, 0.84, 13.81], [-9.04, -3.43, 14.11], [-2.06, 3.98, 14.45], [-3.62, 2.58, 14.83], [-8.1, -1.32, 15.0], [-4.45, 0.36, 15.1], [-6.0, -1.03, 15.56], [-1.81, 0.76, 15.9], [-8.15, -3.47, 16.12], [-1.77, 3.48, 16.52], [-8.77, -0.39, 16.95], [-7.15, -1.74, 17.17], [-5.41, 0.14, 17.34], [-3.56, 1.7, 17.29], [-9.11, -3.65, 17.7], [-7.11, -4.19, 6.57], [-5.4, -3.06, 6.91], [-4.35, 3.88, 7.16], [-6.01, 0.14, 7.29], [-4.51, -1.29, 7.78], [-8.1, 0.49, 7.75], [-6.3, 2.15, 8.02], [-7.45, -4.89, 8.45], [-6.37, -3.0, 8.83], [-2.73, -1.69, 9.06], [-0.92, -0.38, 9.39], [-7.48, 1.41, 9.68], [-9.03, 0.01, 10.11], [-5.41, 1.72, 10.26], [-4.48, -2.18, 10.37], [-6.04, -3.59, 10.82], [-4.48, 3.84, 11.12], [-5.4, -0.44, 11.42], [-7.18, 0.89, 11.75], [-6.04, 2.7, 12.05], [-7.18, -4.31, 12.49], [-5.4, -2.6, 12.61], [-3.63, -0.9, 12.74], [-4.77, 3.32, 13.18], [-0.92, -0.5, 13.49], [-8.11, 0.85, 13.78], [-6.33, 2.18, 14.11], [-4.76, -1.65, 14.45], [-6.34, -3.03, 14.83], [-2.7, -1.31, 15.01], [-9.87, 0.37, 15.1], [-3.32, 4.6, 15.56], [-7.2, 0.74, 15.81], [-5.38, 2.1, 16.09], [-4.5, -2.26, 16.54], [-3.38, -0.42, 17.0], [-4.47, 3.82, 17.14], [-8.11, -5.54, 17.34], [-6.34, -3.92, 17.27], [-7.45, 0.33, 17.86], [-7.88, -0.79, 29.44], [-8.48, -2.04, 27.4], [-7.88, -0.79, 25.35], [-8.54, -2.02, 23.39], [-7.87, -0.8, 21.3], [-8.56, -2.0, 19.13], [-1.8, 3.42, 29.44], [-2.4, 2.17, 27.4], [-1.8, 3.42, 25.35], [-2.44, 2.18, 23.35], [-1.75, 3.43, 21.35], [-2.42, 2.27, 19.33], [-10.13, 0.14, 29.44], [-2.62, 4.51, 27.4], [-10.13, 0.14, 25.35], [-2.69, 4.51, 23.35], [-10.1, 0.15, 21.34], [-2.73, 4.52, 19.37], [-7.65, -3.13, 29.44], [-8.25, -4.38, 27.4], [-7.65, -3.13, 25.35], [-8.31, -4.36, 23.34], [-7.63, -3.09, 21.33], [-8.26, -4.3, 19.41], [-3.82, 2.01, 29.44], [-4.43, 0.77, 27.4], [-3.82, 2.01, 25.35], [-4.47, 0.76, 23.33], [-3.77, 2.05, 21.35], [-4.45, 0.85, 19.44], [-4.05, 4.35, 29.44], [-4.65, 3.1, 27.4], [-4.05, 4.35, 25.35], [-4.72, 3.11, 23.31], [-4.05, 4.39, 21.29], [-4.71, 3.15, 19.38], [-1.57, 1.08, 29.44], [-2.17, -0.17, 27.4], [-1.57, 1.08, 25.35], [-2.23, -0.15, 23.38], [-1.58, 1.07, 21.26], [-2.16, -0.01, 18.76], [-5.85, 0.61, 29.44], [-6.45, -0.64, 27.4], [-5.85, 0.61, 25.35], [-6.51, -0.63, 23.34], [-5.83, 0.66, 21.33], [-6.49, -0.58, 19.41], [-6.08, 2.95, 29.44], [-6.68, 1.7, 27.4], [-6.08, 2.95, 25.35], [-6.73, 1.71, 23.36], [-6.1, 2.95, 21.24], [-6.76, 1.81, 19.09], [-3.6, -0.32, 29.44], [-4.2, -1.57, 27.4], [-3.6, -0.32, 25.35], [-4.24, -1.56, 23.36], [-3.54, -0.34, 21.22], [-4.17, -1.45, 18.94], [-8.1, 1.55, 29.44], [-8.7, 0.3, 27.4], [-8.1, 1.55, 25.35], [-8.75, 0.32, 23.35], [-8.08, 1.55, 21.25], [-8.82, 0.3, 19.32], [-5.63, -1.73, 29.44], [-6.23, -2.97, 27.4], [-5.63, -1.73, 25.35], [-6.27, -2.96, 23.33], [-5.54, -1.69, 21.31], [-6.26, -2.84, 19.37]], "largest_force_eV_per_A": 0.072}, "notes_on_the_results": {"warnings": ["The joined cell has rearranged, moving an atom of B in Cr₅B₃ by 2.0 Å, and another search could end elsewhere.", "The crystals have begun to react or mix, and the values include that. These atoms have lost at least half of their shortest bonds to their own crystal, and are bonded to the other: 1 B of Cr₅B₃ (from B to Co).", "Alone, the slab of Cr₅B₃ has rearranged, moving an atom of B by 2.3 Å, much as in the joined cell. Its bare levels are that slab's, and the work is measured against it."]}, "run_times": ["structure search with the learned potential PET-MAD and D3 (152 atoms): 384 s on 16 vCPUs (AMD EPYC).", "r²SCAN+rVV10 relaxation of a slab in our DFT code, 8 runs (72 to 152 atoms): 73 to 4,732 s each on 16 vCPUs (AMD EPYC, Intel Xeon).", "r²SCAN+rVV10 single point of a slab in our DFT code, 2 runs (152 atoms): 1,554 to 2,003 s each on 60 vCPUs (AMD EPYC, Intel Xeon).", "r²SCAN+rVV10 single point of a slab in our DFT code, 4 runs (72 to 80 atoms): 67 to 273 s each on 16 vCPUs (AMD EPYC).", "r²SCAN+rVV10 relaxation of a slab in our DFT code, with no result: 33,744 s on 16 vCPUs (AMD EPYC)."]}